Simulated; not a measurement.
{"series": "Knocking atoms off bare Al(111), then modified (added Br: 1 in the cell, or 1.2 per nm²), along the normal", "what_changes": "the kicked atoms", "about": "These values are gathered from the members' own records, and the series may have further members that aren't given here. A pair of members is compared in the methods that have both. The methods disagree on it if two put it in opposite orders, each by more than any stated margin, and it's otherwise too close to tell if one is within that margin. Signs are counted likewise. A percentage is null where the mean size is within the margin. Agreement between methods doesn't show that they're right.", "quantities": [{"quantity": "the least kick that takes it off, in eV", "methods_and_checks": ["Molecular dynamics in r²SCAN in VASP, on few k-points, with each threshold found to within 3%. Where surfaces are compared, each has one site, chosen for its few bonds to the host, and beside a foreign atom if any is. It needn't be the easiest site. A group's atoms all get the same velocity, and the threshold for a recoil of just one of them could be quite different. A sample was searched again in other functionals. Three thresholds in r²SCAN were checked against electron-beam damage. A threshold's largest part is the energy to free an atom, which was checked by 24 elements' cohesive energies, without zero-point or spin–orbit terms. In r²SCAN those are a mean of 0.36 eV (6%) off, and the differences between elements 0.51 eV (25%), of which 94% have the right sign. The three thresholds meet the marks that were set beforehand, but those differences miss theirs, of 20%, so a comparison between elemental solids is rough."], "members": [{"member": "AlBr from atom 58, with 6 bonds to Al", "r²SCAN": 2.87}, {"member": "Br from atom 60, with 1 bond to Al", "note": "BrAl leaves.", "r²SCAN": 3.55}]}, {"quantity": "the frozen removal energy, in eV", "methods_and_checks": ["In VASP, on few k-points. The energy to take the kicked atoms far away with every atom frozen, theirs and the slab's, as single points on the r²SCAN structure. The slab and the free atoms are each neutral, and each the lowest that a few starting spins led to. The other methods start from r²SCAN's electronic states, and only rVV10 has long-range dispersion. Nothing relaxes, so it's more than a desorption energy. It can't be measured."], "members": [{"member": "AlBr from atom 58, with 6 bonds to Al", "r²SCAN": 2.49, "r²SCAN+rVV10": 2.74, "PBEsol": 2.64, "RPBE": 1.88}, {"member": "Br from atom 60, with 1 bond to Al", "r²SCAN": 3.07, "r²SCAN+rVV10": 3.18, "PBEsol": 3.21, "RPBE": 2.73}], "agreement": {"margin": 0.1, "all methods": {"on_each_member's_sign": {"agree": 2, "disagree": 0}, "on_each_pair's_order": {"agree": 1, "disagree": 0}}, "r²SCAN+rVV10 against r²SCAN": {"on_each_member's_sign": {"agree": 2, "disagree": 0}, "on_each_pair's_order": {"agree": 1, "disagree": 0}, "mean_difference": 0.18, "mean_absolute_difference_as_percent_of_the_mean_size": 6.5, "mean_absolute_difference_in_changes_between_members_as_percent_of_their_mean_size": 24.1}, "PBEsol against r²SCAN": {"on_each_member's_sign": {"agree": 2, "disagree": 0}, "on_each_pair's_order": {"agree": 1, "disagree": 0}, "mean_difference": 0.145, "mean_absolute_difference_as_percent_of_the_mean_size": 5.2, "mean_absolute_difference_in_changes_between_members_as_percent_of_their_mean_size": 1.7}, "RPBE against r²SCAN": {"on_each_member's_sign": {"agree": 2, "disagree": 0}, "on_each_pair's_order": {"agree": 1, "disagree": 0}, "mean_difference": -0.475, "mean_absolute_difference_as_percent_of_the_mean_size": 17.1, "mean_absolute_difference_in_changes_between_members_as_percent_of_their_mean_size": 46.6}}}]}